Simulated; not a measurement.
{"formula": "Y3ScP4", "space_group": "P2/c", "property": "optical response and colour of a metal", "method": {"name": "r²SCAN", "program": "dft", "known_error": "In our tests on 21 metals, its reflectance near 633 nm missed the measured one by 4 percentage points in the median, but by 19 to 28 in copper, TiN and AuAl₂, and in an earlier test by 38 in VN."}, "notes": ["The spectrum is that of independent particles, without local fields or spin–orbit coupling. The free electrons' damping isn't calculated, but taken as 0.1 eV. The transitions between bands are smeared by 0.1 eV, and their lifetimes, which would smooth peaks and dips, are left out.", "A reflectance is a flat surface's at normal incidence, and the colour is that of its mirror reflection in daylight. They and ε are means over polarisations. The film is free-standing and has that mean ε, and the sunlight is AM1.5G. The sphere is far smaller than the wavelength, and a value for a range is a mean over photon energy.", "The lowest plasmon is taken as the first energy at which ε₁ rises through zero with an ε₂ under 2, or under 5 if that zero is sharp. The strongest peak of energy loss can lie far higher. Over 8 eV ε₁ often grazes zero, so the plasmon can be many eV wide, and another zero could have counted. Its energy hasn't been tested against measurement."], "values": {"unscreened_plasma_energy_of_free_electrons_eV": 1.94, "polarisation_of_plasmon_and_onset": "none, as they are those of the mean ε", "lowest_plasmon_eV": 16.61, "interband_onset_eV": null, "reflectance_percent": {"450 nm": 36, "550 nm": 37, "633 nm": 38, "650 nm": 38}, "permittivity_at_633_nm": {"ε1": 8.2, "ε2": 11}, "interband_ε2": {"0.5 eV": 0.72, "0.75 eV": 0.64, "1 eV": 7.2, "1.25 eV": 11, "1.5 eV": 13, "2 eV": 11, "3 eV": 9.7, "5 eV": 8.2}, "colour_CIELAB": {"L*": 67, "a*": 0, "b*": 1, "C*": 1}, "sunlight_absorbed_by_an_opaque_piece_percent": 62, "daylight_through_a_10_nm_film_percent": 38, "width_of_hyperbolic_range_eV": 0.0, "absorption_of_a_small_sphere_in_water_um2_per_um3": {"400 to 700 nm": 12, "700 to 1350 nm": 4.1}, "mean_interband_ε2_from_800_to_2500_nm": 6.7}, "structure": {"cell": {"a": 6.853, "b": 7.919, "c": 6.859, "beta": 109.47}, "sites": [["Y", "2e", 0, 0.1238, 0.25], ["Y", "2e", 0, 0.6268, 0.25], ["Y", "2f", 0.5, 0.3735, 0.25], ["Sc", "2f", 0.5, 0.8765, 0.25], ["P", "4g", 0.2543, 0.3696, 0.5054], ["P", "4g", 0.2606, 0.1193, 0.9994]], "relaxed_in": "r²SCAN", "starting_structure": "a calculated one from the Alexandria database"}, "ground_state": {"method": "r²SCAN", "program": "dft", "energy_above_hull_meV_per_atom": 22, "magnetic_order": "none"}, "notes_on_the_results": {"notes": ["The mean ε₁ first rises through zero at 0.50 eV, but with an ε₂ of 3.7 that is too damped to count as a plasmon. With such a loss a zero counts only if its width is under a fifth of its energy, and this one's width is 0.10 eV, which depends on the assumed damping. The lowest zero that is sharp, or has little loss, is the plasmon at 16.61 eV.", "Up to 8 eV, the mean ε₂ of the transitions between bands has a local peak of 13 at 1.5 eV. It is already over 1 at 0.3 eV, the lowest energy that is looked at, so no onset is given. But it falls under 1 higher up. Counting only energies below 5 eV, it stays there longest from 0.46 eV, and that stretch ends at 0.78 eV. A clear window, in which it stays under 1 just above the plasmon, is looked for only where the plasmon lies under 5 eV.", "The absorption of a small sphere of it in water has no strong, clear peak between 0.5 and 5 eV, but rises to 47 μm² per μm³ by 5 eV. The sphere's plasmon needs ε₁ near −3.5 and a small ε₂.", "From 6.16 eV to 6.38 eV, ε₁ is negative for one polarisation and positive for another. But to count as hyperbolic it has to be larger in size than ε₂ in both, and no such range is 0.05 eV wide. Within that stretch it comes nearest at 6.28 eV, where ε is −0.26 + 8.4i along b and 0.24 + 7.9i along a."]}, "run_times": {"this_property": ["r²SCAN single point with independent-particle optics (16 atoms, 192 k-points, 96-point k-mesh for the optics, 205 bands, k·p interpolation between the k-points): 71 s on 16 vCPUs (AMD EPYC)."]}}